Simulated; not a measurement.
{"formula": "Hf3Ni4Bi2Sb2", "space_group": "I-42m", "property": "refractive index and optical absorption", "method": {"name": "r²SCAN by independent particles, moved to HSE06's gap, without excitons, local fields, phonons or spin–orbit coupling", "program": "dft", "known_error": "In our tests on 54 crystals with direct gaps over 1.2 eV, it missed the refractive index measured below the gap by 3% on average, while Abbe numbers were about a quarter too high, and absorption near the edge was often only half the measured."}, "notes": ["If p, d or f levels of Bi and Sb form a band edge, spin–orbit coupling mixes them, which can brighten a weak or forbidden transition, though not one that parity forbids.", "The onsets share the error of HSE06's gap. In our tests on eight compounds of Cr, Fe, Co or Ni without moments, HSE06's gap was always wider than the measured one, by 0.5 to 2.3 eV, about as much as it lay above plain r²SCAN's.", "Coordinates of k are in the reciprocal axes of the conventional cell.", "The remaining notes are on the crystal's structure and ground state.", "Without spin–orbit coupling, the gap in r²SCAN of a compound of Pb, Bi or Po can be far wider than the real one, as it is in PbTe and Bi₂Te₃."], "caution": "Some of these results are doubtful; see the notes after them.", "values": {"refractive_index_at_long_wavelengths": 4.27, "electronic_permittivity": 18.2, "refractive_index_at_589_nm": 5.44, "refractive_index_at_589_nm_by_polarisation": {"across c": 5.46, "along c": 5.48}, "birefringence_at_long_wavelengths": 0.003, "birefringence_at_589_nm": 0.015, "abbe_number": null, "onset_of_direct_absorption_at_1_per_μm_eV": 1.33, "onset_above_band_gap_eV": 0.81, "onset_of_direct_absorption_at_10_per_μm_eV": 1.59, "direct_absorption_at_589_nm_per_μm": 49, "efficiency_of_an_ideal_solar_cell_0.5_μm_thick_by_direct_absorption_percent": 8.0}, "structure": {"cell": {"a": 6.09, "c": 12.142}, "sites": [["Hf", "2a", 0, 0, 0], ["Hf", "4d", 0, 0.5, 0.25], ["Ni", "8i", 0.2375, 0.2375, 0.1335], ["Bi", "4c", 0, 0.5, 0], ["Sb", "4e", 0, 0, 0.2618]], "relaxed_in": "r²SCAN", "starting_structure": "a calculated one from the Open Quantum Materials Database"}, "ground_state": {"method": "r²SCAN", "program": "dft", "energy_above_hull_meV_per_atom": 0, "magnetic_order": "none"}, "notes_on_the_results": {"notes": ["Every transition is moved up by 0.12 eV, which makes the least direct gap 1.24 eV, as in HSE06. The band gap in HSE06 is 0.52 eV, and without phonons nothing is absorbed between the two.", "The transition across r²SCAN's least direct gap, at a point near k = (0.13, 0.13, 0), is weak: its Kane energy 2|p|²/m is 0.05 eV, as a mean over polarisations (0.08 across c and 0.00 along c). The first transition at that point whose mean Kane energy is 1 eV or more lies 0.67 eV higher.", "The polarisations' onsets lie close together: their spread, from where one reaches 1 per μm to where all do, is 0.01 eV.", "Up to 8 eV, the mean ε₂, smoothed, has a peak of 26 at 2.2 eV.", "Light of 589 nm lies above the direct gap, so the index there is the real part of a complex one, which we haven't tested and which can change fast with the wavelength. The mean index doesn't rise from 656 nm to 486, where it is 5.38 and 4.14, so it has no Abbe number.", "Sunlight (AM1.5G) offers 66.1 mA/cm² above the band gap of 0.52 eV, of which a film 500 nm thick on a mirror, with no reflection at its front, absorbs 35.5 by direct transitions. With only the radiative loss of a perfect absorber with that gap, a film's efficiency would be 8.0%. With so indirect a gap a real film also absorbs with a phonon's help, as silicon does, and could be far more efficient.", "Spin–orbit coupling, which is left out, narrows the least direct gap by 0.05 eV, and may move the onsets by as much."]}, "run_times": {"this_property": ["HSE06 single point with band energies (11 atoms, 75 k-points, bands at 9 k-points): 2.1 min on 16 vCPUs (AMD EPYC).", "r²SCAN single point with independent-particle optics, 2 runs (11 atoms, 147 k-points): 45 s (1 k-point for the optics, 51 empty bands) and 13 min (79 empty bands) on 4 vCPUs (AMD EPYC).", "Together these used 89 vCPU-minutes."]}}